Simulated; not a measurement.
{"formula": "MgB4", "space_group": "Pnma", "property": "relaxed structure and ground state", "method": {"name": "HSEsol", "program": "dft", "in_general": "The crystal is relaxed with density functional theory in a plane-wave PAW code, using HSEsol, a hybrid of PBEsol with a quarter of exact exchange at short range, with spin. DFT starts from a learned potential's guess (PET-MAD or PET-OMat) where that lies near the starting structure, and from the starting structure too where the guess goes far. A few collinear magnetic orders are tried wherever a moment survives, and the relaxation keeps the starting symmetry unless such an order lowers it. All this is at 0 K, for perfectly ordered crystals, without zero-point energy, spin–orbit coupling, a Hubbard U or long-range dispersion forces. Here r²SCAN relaxes each crystal first and searches its magnetic orders. HSEsol then relaxes it again on a coarser k-mesh, and its energy is corrected to the usual mesh by the change that r²SCAN shows between the two. In HSE06, where we tested it, that leaves an error of about 2 meV per atom in an insulator, and up to 20 in a metal. Where both functionals give a crystal no moments and a gap of over 0.15 eV, and r²SCAN shows that the coarser mesh displaces its structure, that is corrected in the same way.", "caveats": ["HSEsol keeps HSE06's screening length, which HSE06's authors chose partly by its agreement with 13 solids' measured band gaps, and this crystal may have been among them."]}, "structure": {"cell": {"a": 5.421, "b": 4.361, "c": 7.404}, "sites": [["Mg", "4c", 0.0484, 0.25, 0.1381], ["B", "4c", 0.0543, 0.25, 0.6466], ["B", "4c", 0.2225, 0.25, 0.8462], ["B", "8d", 0.1326, 0.0577, 0.437]], "relaxed_in": "HSEsol", "starting_structure": "a measured one from the Crystallography Open Database", "before_relaxation": {"space_group": "Pnma", "cell": {"a": 5.464, "b": 4.428, "c": 7.472}, "sites": [["Mg", "4c", 0.051, 0.25, 0.136], ["B", "4c", 0.059, 0.25, 0.646], ["B", "4c", 0.225, 0.25, 0.843], ["B", "8d", 0.13, 0.058, 0.434]]}}, "values": {"volume_Å3_per_atom": 8.75, "density_g_per_cm3": 2.56, "formation_energy_eV_per_atom": -0.152, "band_gap_eV": 0.68, "least_direct_gap_eV": 1.16, "magnetic_order": "none"}, "measured": ["Measured at an unlisted temperature: a = 5.464 Å, b = 4.428 Å and c = 7.472 Å (Comptes Rendus Hebdomadaires des Seances de l'Academie des Sciences, Serie C, Sciences Chimiques 275, 41, 1972; COD 1511477). The relaxed volume is 3.2% smaller. In the measured cell, the relaxed fractional coordinates put every atom within 0.03 Å of its measured place."], "notes_on_the_results": {"notes": ["Relaxed MgB₄: space group Pnma, 20 atoms in the primitive cell, 8.75 Å³ per atom, 2.56 g/cm³", "Neighbours: Mg has 11 B at 2.36 to 2.76 Å [2 more B at 2.94 Å]. B1 has 6 B at 1.74 to 1.81 Å and 2 Mg at 2.76 Å. B2 has 4 B (2 at 1.69, 1 at 1.74 and 1 at 1.80 Å) and 3 Mg (1 at 2.36 and 2 at 2.63 Å). B3 has 5 B at 1.68 to 1.81 Å and 3 Mg (1 at 2.41, 1 at 2.47 and 1 at 2.65 Å). The shortest Mg–Mg distance is 3.04 Å.", "Formation energy: −0.152 eV per atom, from hcp Mg (space group P6_3/mmc) and α-rhombohedral B (space group R-3m).", "Magnetism: no moments.", "r²SCAN had relaxed the crystal to 8.88 Å³ per atom.", "Band gap (HSEsol): 0.68 eV, indirect, from Γ to a point near k = (0.35, 0, 0.47). The least direct gap is 1.16 eV, at a point near k = (0, 0, 0.16). On this structure r²SCAN's gap is 0.47 eV, and its least direct gap is 0.94 eV. Here k is in the reciprocal axes of the conventional cell."]}, "run_times": {"this_calculation": ["r²SCAN single point, 4 runs (20 atoms): from 4 s (54 k-points) to 14 s (224 k-points) on 4 vCPUs (AMD EPYC), summing to 40 s.", "r²SCAN relaxation (20 atoms, 96 k-points, 8 steps): 5 s on 16 vCPUs (AMD EPYC).", "HSEsol relaxation (20 atoms, 54 k-points, 7 steps): 2.0 min on 16 vCPUs (AMD EPYC).", "r²SCAN single point with band energies (20 atoms, 120 k-points, bands at 151 k-points): 5 s on 16 vCPUs (AMD EPYC).", "r²SCAN single point with band energies (20 atoms, 120 k-points, bands at 21 k-points): 6 s on 4 vCPUs (AMD EPYC).", "HSEsol single point with band energies (20 atoms, 108 k-points, bands at 3 k-points): 44 s on 16 vCPUs (AMD EPYC).", "Together these used 49 vCPU-minutes."]}}